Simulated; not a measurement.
{"formula": "Sm3Ru2Ge4", "space_group": "C2/m", "property": "Mössbauer parameters", "of": {"nucleus": "99Ru"}, "method": {"name": "r²SCAN", "program": "our DFT code", "known_error": "In our tests its isomer shifts missed 11 measured ones by 0.06 mm/s on average, of a range of 1.9."}, "notes": ["The parameters are for atoms at rest. Velocities are for the γ ray of 89.4 keV. The coupling is eQVzz, for the excited level's tabulated quadrupole moment Q of +231 mb (Stone, IAEA, INDC(NDS)-0833, 2021).", "The isomer shift is against Ru metal, from the density at the nucleus by a straight line that is fitted to the measured shifts of 11 sites. Four of those are complex ions, which we calculated in salts of our own choice. We haven't compared this nucleus's calculated couplings with measured ones. Any hyperfine field from the 4f moments of Sm is left out.", "The remaining notes are on the crystal's structure and ground state.", "Sm is calculated as trivalent, with its 4f electrons held in the core, so their moment and levels are left out. Its PAW file is pslibrary's, regenerated with an added f projector that was set by agreement with VASP."], "values": {"sites": {"Ru": {"isomer_shift_mm_per_s": -0.4, "quadrupole_coupling_mm_per_s": 0.33, "Vzz_1e21_V_per_m2": 4.24, "asymmetry": 0.15, "Vzz_axis": "at 51° to its shortest bond (to Ge)"}}}, "structure": {"cell": {"a": 10.961, "b": 4.334, "c": 8.266, "beta": 109.23}, "sites": [["Sm", "2a", 0, 0, 0], ["Sm", "4i", 0.38, 0, 0.3033], ["Ru", "4i", 0.3144, 0, 0.6389], ["Ge", "4i", 0.1003, 0, 0.4028], ["Ge", "4i", 0.2876, 0, 0.9195]], "relaxed_in": "r²SCAN", "starting_structure": "a calculated one from the Materials Project"}, "ground_state": {"method": "r²SCAN", "program": "our DFT code", "energy_above_hull_meV_per_atom": 19, "magnetic_order_without_4f_moments": "none"}, "notes_on_the_results": {"notes": ["By Löwdin's projections, Ru's d orbitals hold 7.48 electrons, and dxy + dx²−y² − (dxz + dyz)/2 − dz² is +0.08, with z along the axis of Vzz. These counts move charge from anions to cations, so they compare only between sites with like neighbours, and to about 0.03 electron. A positive imbalance makes Vzz more positive, but uneven p orbitals, which aren't counted, often outweigh it."]}, "run_times": {"this_property": ["Our DFT code, r²SCAN single point with electric field gradients, 2 runs (9 atoms): 17 s (960 k-points) and 36 s (2,304 k-points) on 16 vCPUs (AMD EPYC).", "Our DFT code, r²SCAN single point (9 atoms, 480 k-points): 13 s on 16 vCPUs (AMD EPYC).", "Together these used 18 vCPU-minutes."]}}